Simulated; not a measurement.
{"formula": "Li2WO4", "space_group": "R-3", "property": "a calculation that gave no result", "of": "relaxed structure and ground state", "method": {"name": "AM05", "program": "VASP 6.6.1", "in_general": "The crystal is relaxed with density functional theory in VASP, a plane-wave PAW code, using AM05, a GGA functional, with spin. DFT starts from a learned potential's guess (PET-MAD or PET-OMat) where that lies near the starting structure, and from the starting structure too where the guess goes far. A few collinear magnetic orders are tried wherever a moment survives, and the relaxation keeps the starting symmetry unless such an order lowers it. All this is at 0 K, for perfectly ordered crystals, without zero-point energy, spin–orbit coupling, a Hubbard U or long-range dispersion forces. VASP gives the energies, forces and stresses, and our own optimiser moves the atoms and the cell, with the stress corrected for the finite cutoff."}, "notes": ["Its times may leave out other runs that it had begun."], "structure": {"relaxed_in": null, "starting_structure": "a measured one from the Crystallography Open Database", "before_relaxation": {"space_group": "R-3", "cell": {"a": 14.361, "c": 9.602}, "sites": [["Li", "18f", 0.014, 0.205, 0.409], ["Li", "18f", 0.027, 0.214, 0.089], ["W", "18f", 0.0204, 0.2157, 0.7493], ["O", "18f", 0.001, 0.3285, 0.7498], ["O", "18f", 0.0909, 0.2147, 0.9007], ["O", "18f", 0.097, 0.2205, 0.5972], ["O", "18f", 0.0995, 0.2112, 0.25]]}}, "notes_on_the_results": {"notes": ["The electrons did not reach self-consistency."]}, "run_times": {"this_calculation": ["The learned potential PET-MAD, first guess at the structure, which DFT may not use (42 atoms): 15 s on 4 vCPUs (AMD EPYC).", "VASP, AM05 single point, with its SCF unconverged, 2 runs (42 atoms, 2×2×2 k-mesh, spin-polarised, light settings): 44 to 46 min each on 32 vCPUs (AMD EPYC).", "VASP, check of an input that wasn't run, unfinished: 1 s on 32 vCPUs (AMD EPYC).", "Together these used 48 vCPU-hours."]}}